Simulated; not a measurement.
{"formula": "SrSc2S4", "space_group": "Pnma", "property": "Bader charges", "method": {"name": "r²SCAN, with Bader's analysis of the density", "program": "our DFT code", "known_error": "In our tests on over 100 crystals, our DFT code's and VASP's mean charges of an element differed by 0.01 e in the median, and by about 0.3 e at most, in perchlorates, where our DFT code's match a calculation with all the electrons."}, "notes": ["A Bader charge is not an oxidation state: in a salt it's usually smaller, and in an alloy it also counts how the atoms share the space.", "Our own script averages the atoms' charges, and gives any maximum of the density on a bond between two like atoms of a non-metal or metalloid to those atoms.", "The remaining notes are on the crystal's structure and ground state.", "The gap in r²SCAN is typically 20 to 30% too narrow, by our tests."], "values": {"mean_charges_e": {"Sr": 1.54, "Sc": 1.89, "S": -1.33}, "mean_basin_volumes_Å3": {"Sr": 18.0, "Sc": 10.2, "S": 28.4}}, "structure": {"cell": {"a": 11.692, "b": 3.793, "c": 13.707}, "sites": [["Sr", "4c", 0.2392, 0.25, 0.1661], ["Sc", "4c", 0.0598, 0.25, 0.3903], ["Sc", "4c", 0.0811, 0.25, 0.9014], ["S", "4c", 0.0863, 0.25, 0.5747], ["S", "4c", 0.2964, 0.25, 0.8398], ["S", "4c", 0.3777, 0.25, 0.5269], ["S", "4c", 0.4721, 0.25, 0.2844]], "relaxed_in": "r²SCAN", "starting_structure": "a measured one from the Crystallography Open Database"}, "ground_state": {"method": "r²SCAN", "program": "our DFT code", "energy_above_hull_meV_per_atom": 0, "magnetic_order": "none"}, "run_times": {"this_property": ["Our DFT code, r²SCAN single point with Bader charges (28 atoms, 64 k-points): 15 s on 16 vCPUs (AMD EPYC)."]}}